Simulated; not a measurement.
{"formula": "Hf2CBi2", "space_group": "R-3m", "property": "orbital make-up of the electronic states", "method": {"name": "r²SCAN+rVV10, with Löwdin's projections of the states", "program": "our DFT code", "known_error": "In our tests on 61 crystals, our DFT code and VASP agreed within 0.05 eV on a centre and 1 point on a share nine times in ten, but another choice of orbitals often changes a share by 10 to 60% of itself, and typically moves a centre by 0.1 eV, or by 0.3 for an early metal's d and 0.7 for a metal's p."}, "notes": ["Our DFT code projects the states on free atoms' orbitals, made orthogonal by Löwdin's method, and our own script averages over energy, so counts and shares are approximate.", "A shell's centre is the mean energy of the middle 80% of its filled states, over all its element's atoms, and its marks are the means around their 10% and 90% points. Its count includes its share of the bonds, so a formally empty shell has one too.", "Energies are from the Fermi level, and states are counted down to −17 eV. A shell may have gaps between its marks, so its centre is a mean and needn't be a level. Weight in a distant band can pull a mark far out, and the centre too.", "Densities of states are of both spins, and are converged to about 5%, except beside narrow peaks and in dips. Those at the Fermi level are averaged over about 0.1 eV, so beside a steep edge they take in its tail.", "The rest of the states lies in shells that aren't named, such as most elements' outer s, or in no orbital, as between the atoms. Most metals' empty p shells aren't projected on, so their neighbours' counts and shares take in part of that weight.", "These states are calculated without spin–orbit coupling, which would split Bi 6p and Hf 5d."], "caution": "The crystal's structure or ground state is in some doubt; see the notes after the results.", "values": {"filled_shells": {"Hf 5d": {"electrons_per_atom": 2.9, "centre_eV": null, "lower_mark_eV": null, "upper_mark_eV": -0.9}, "C 2p": {"electrons_per_atom": 3.3, "centre_eV": -4.0, "lower_mark_eV": -5.6, "upper_mark_eV": -2.8}, "Bi 6s": {"electrons_per_atom": 1.8, "centre_eV": -10.97, "lower_mark_eV": -12.9, "upper_mark_eV": -5.6}, "Bi 6p": {"electrons_per_atom": 3.2, "centre_eV": -2.98, "lower_mark_eV": -6.6, "upper_mark_eV": -1.2}}, "states_at_the_fermi_level_per_eV_per_atom": 0.32, "mean_states_per_eV_per_atom_in_ranges_from_the_fermi_level": {"−1.5 to 0 eV": 0.33, "−0.3 to 0 eV": 0.24, "0 to 0.3 eV": 0.43, "0 to 1.5 eV": 0.49}, "shares_at_the_fermi_level_percent": {"Hf 5d": 52, "Bi 6p": 38, "C 2p": 4, "Bi 6s": 2, "the rest": 4}, "states_at_the_fermi_level_per_eV_per_atom_of_its_element": {"Hf 5d": 0.41, "C 2p": 0.064, "Bi 6s": 0.019, "Bi 6p": 0.3}}, "structure": {"cell": {"a": 3.372, "c": 33.491}, "sites": [["Hf", "6c", 0, 0, 0.3695], ["C", "3a", 0, 0, 0], ["Bi", "6c", 0, 0, 0.2232]], "relaxed_in": "r²SCAN+rVV10", "starting_structure": "a calculated one from the Alexandria database"}, "ground_state": {"method": "r²SCAN+rVV10", "program": "our DFT code", "energy_above_hull_meV_per_atom": 0, "magnetic_order": "none"}, "notes_on_the_results": {"notes": ["Part of Hf 5d lies far down, among the s bands, which pull its lower mark down to −9.2 eV, and can pull its centre too, which comes out at −3.31 eV, so neither is given as a value.", "Within 1.5 eV of the Fermi level the density of states, per eV and atom and averaged over about 0.1 eV, is highest (0.82) at −1.40 eV. It stays above half of that from −2.53 to −1.23 eV, which reaches beyond those 1.5 eV. Within 1.5 eV of the Fermi level it is lowest (0.22) at −0.45 eV.", "The remaining notes are on the crystal's structure and ground state.", "The crystal's relaxation moved far from the starting structure.", "The crystal's relaxation began in space group C2/m with 5 atoms in the primitive cell, and ended within 0.03 Å of the higher symmetry of space group R-3m."]}, "run_times": {"this_property": ["Our DFT code, r²SCAN+rVV10 single point with density of states (5 atoms, 12×12×12 k-mesh, 23×23×23 k-mesh for the density of states): 91 s on 16 vCPUs (AMD EPYC)."]}}